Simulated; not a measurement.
{"formula": "BaNpMoO6", "space_group": "P312", "property": "effective masses", "method": {"name": "r²SCAN without spin–orbit coupling or phonons, as the bare bands' conductivity masses, averaged over each edge's carriers at 300 K", "program": "The DFT code and BoltzTraP2 26.3.1"}, "notes": ["A carrier's mass is the harmonic mean over directions.", "The distance to the next band is the least at one k-point, among the states within 0.1 eV of the edge.", "The masses are averaged over magnetic domains.", "The moments are held in their order, which a real crystal may have lost at 300 K. Another order, even of nearly the same energy, can halve or double a heavy mass.", "Values are capped at 50 mₑ. A heavier mass is only rough, and the interpolation's noise can make it far too light.", "In reality an actinide's 5f bands are much changed by spin–orbit coupling and by correlation, which are left out, so the figures for any edge that is made of them are only a rough guide.", "The remaining notes are on the crystal's structure and ground state.", "A partly filled 5f shell has several states in r²SCAN, and a calculation can end in one that is up to 0.1 eV per atom above the lowest, with another gap and another ranking of the magnetic orders.", "The ground state's moments on neptunium are the spins alone, without the orbital moments that spin–orbit coupling brings. The real moments on neptunium, and their order, may be quite different, or they may vanish.", "r²SCAN puts the filled 5f levels of neptunium too high and the empty ones too low, so the real gap may be much wider than r²SCAN's, as it was by 1.5 to 2 eV in our tests of three dioxides.", "With spin–orbit coupling a gap in r²SCAN is usually too narrow, so it needn't be nearer the real one than the gap without.", "r²SCAN can choose the wrong magnetic order, or give one to a crystal that really has none."], "caution": "Some of these results are doubtful; see the notes after them.", "values": {"electron_mass_mₑ": 8.2, "electron_masses_by_direction_mₑ": {"in the ab plane": 16, "along c": 4.2}, "electron_density_of_states_mass_mₑ": 7.9, "effective_density_of_conduction_states_at_300_K_per_cm3": 5.5e+20, "distance_to_the_next_conduction_band_of_its_spin_eV": 0.01, "hole_mass_mₑ": 36, "hole_masses_by_direction_mₑ": {"in the ab plane": 25, "along c": "over 50"}, "hole_density_of_states_mass_mₑ": 27, "effective_density_of_valence_states_at_300_K_per_cm3": 3.5e+21, "distance_to_the_next_valence_band_of_its_spin_eV": 0.0}, "structure": {"cell": {"a": 5.632, "c": 5.504}, "sites": [["Ba", "1a", 0, 0, 0], ["Np", "1d", "1/3", "2/3", 0.5], ["Mo", "1f", "2/3", "1/3", 0.5], ["O", "6l", 0.4012, 0.0361, 0.3016]], "relaxed_in": "r²SCAN", "starting_structure": "a calculated one from the Alexandria database"}, "ground_state": {"method": "r²SCAN", "program": "dft", "energy_above_hull_meV_per_atom": 189, "magnetic_order": "antiferromagnetic", "kind_of_order_is_decided_in_this_method": false}, "notes_on_the_results": {"notes": ["Holes: 25.2 mₑ in the ab plane and 260 along c, with a harmonic mean of 36.1. Their density-of-states mass, with all bands and valleys, is 26.9 mₑ. At the edge's own wavevector, the next band of its spin lies 0.03 eV lower. Among the states within 0.1 eV of the edge, that vertical distance falls to zero.", "The gap of these bands, 0.94 eV, is well under HSE06's, 2.37, so their edges may be other states than the real ones, or have other shapes.", "The magnetic cell is twice as large as the crystal's primitive cell. That folds the bands, so the next band can be the same one, brought from another wavevector.", "The remaining notes are on the crystal's structure and ground state.", "The crystal's relaxation began in space group C2 with 9 atoms in the primitive cell, and ended within 0.03 Å of the higher symmetry of space group P312.", "Against the structure on which the magnetic orders were first compared, the lowest one's relaxation strains the crystal by up to 2.3% and shifts atoms by up to 0.08 Å.", "Its orders lie further apart than couplings of spins could put them, mostly by their fillings of the 5f orbitals, so the order is in doubt."], "on_the_method": {"known_error": "We have no test on magnets or on bands as narrow as its electrons' and holes', whose masses depend strongly on the functional, and whose real carriers often hop as small polarons."}}, "run_times": {"this_property": ["r²SCAN single point with band energies, 6 runs (18 atoms, 128 k-points, spin-polarised): from 8.4 min (bands at 320 k-points) to 12 min (bands at 302 k-points) on 16 vCPUs, summing to 64 min.", "BoltzTraP2, band interpolation and Boltzmann transport (18 atoms, 18 bands, 373 irreducible k-points): 8 s on 4 vCPUs (AMD EPYC).", "Together these used 17 vCPU-hours."]}}